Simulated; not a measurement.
{"formula": "SiS2", "space_group": "P-3m1", "property": "lattice thermal conductivity", "of": {"temperature_K": 300}, "method": {"name": "the phonons' Boltzmann equation with three-phonon, four-phonon and isotope scattering, and wave-like tunnelling between branches, on forces from r²SCAN+rVV10", "program": "The DFT code, phono3py 4.13 and FourPhonon 1.3, with our own scripts for the force constants", "known_error": "In our test of r²SCAN+rVV10 near 300 K on 14 crystals of layers or chains, and none of molecules, it was typically a factor of 1.4 from the measured value, and mostly too high."}, "notes": ["The conductivity is a mean over directions, for the perfect lattice as it is at 0 K, whether or not that survives to this temperature.", "The force constants were fitted to the forces in 96 randomly displaced supercells, with Born charges found by perturbation theory with r²SCAN.", "Across weak bonds the value is the least sure: in three layered crystals, other random supercells moved it by 11 to 24%, and the ratio of the best direction to the worst by up to 37%.", "The strongest bonds set the cubic forces' share, which says little of a loosely held atom.", "The carriers' medians are weighted by the heat that each mode carries, and that of the free path needn't be the product of the other two. These medians follow whichever modes still carry the heat, so more scattering can raise them.", "The carriers' speed along a direction is only its part that way, and the figures that name no direction are of the mean.", "Branches are counted from the lowest at each wavevector.", "The phonons' mesh has 5,733 wavevectors, and a listed mode's share of the heat is that of all its equivalent wavevectors together. The modes nearest Γ also stand for the longer waves that the mesh misses, so their shares, and those of the lowest frequencies, depend on the mesh.", "Tunnelling between branches is in the conductivity, and is left out of the shares of the heat and of the medians.", "The grains' walls are taken to scatter every phonon. The values by axis within one grain have the bulk crystal's tunnelling.", "Wavevectors q are in the reciprocal axes of the conventional cell.", "The remaining notes are on the crystal's structure and ground state.", "The gap in r²SCAN+rVV10 is typically 20 to 30% too narrow, by our tests."], "caution": "Some of these results are doubtful; see the notes after them.", "structure": {"cell": {"a": 3.281, "c": 5.894}, "sites": [["Si", "1a", 0, 0, 0], ["S", "2d", "1/3", "2/3", 0.2229]], "relaxed_in": "r²SCAN+rVV10", "starting_structure": "a calculated one from the Open Quantum Materials Database"}, "values": {"conductivity_W_per_m_K": 25, "conductivity_by_axis_W_per_m_K": {"a": 36, "b": 36, "c": 2.9}, "isotopically_pure_conductivity_W_per_m_K": 25, "conductivity_in_100_nm_grains_W_per_m_K": 16, "conductivity_by_axis_within_one_100_nm_grain_W_per_m_K": {"a": 24, "b": 24, "c": 1.2}, "frequency_below_which_heat_is_carried_in_100_nm_grains_cm-1": {"50%": 158, "90%": 301}, "percent_of_heat_by_the_lowest_three_branches_in_100_nm_grains": 83, "lattice_thermal_diffusivity_mm2_per_s": 13, "isochoric_heat_capacity_MJ_per_m3_K": 1.88, "heat_carriers": {"median_free_path_nm": 30, "median_speed_km_per_s": 4.4, "median_lifetime_ps": 5.5, "percent_of_heat_capacity_that_carries_half_the_heat": 5.6}, "heat_carriers_along_the_best_direction": {"median_speed_km_per_s": 3.9, "median_lifetime_ps": 5.4, "percent_of_heat_capacity_that_carries_half_the_heat": 3.7}, "heat_carriers_along_the_worst_direction": {"median_speed_km_per_s": 2.3, "median_lifetime_ps": 58, "percent_of_heat_capacity_that_carries_half_the_heat": 0.11}, "frequency_below_which_heat_is_carried_cm-1": {"50%": 128, "90%": 272}, "percent_of_heat_by_frequency_cm-1": {"0 to 50": 16, "50 to 100": 25, "100 to 150": 16, "150 to 200": 17, "200 to 250": 12, "250 to 300": 7, "300 to 350": 3, "over 350": 4}, "percent_of_heat_by_branch": {"1": 24, "2": 30, "3": 34, "4": 5, "5": 4, "6": 0, "7 to 9": 4}, "modes_that_carry_the_most_heat": [{"branch": 3, "at": "q = (1/21, 0, 0)", "equivalent_wavevectors": 6, "frequency_cm-1": 48, "speed_km_per_s": 8.6, "lifetime_ps": 41, "percent_of_heat": 2.0}, {"branch": 3, "at": "q = (1/21, 0, 1/13)", "equivalent_wavevectors": 6, "frequency_cm-1": 50, "speed_km_per_s": 8.5, "lifetime_ps": 42, "percent_of_heat": 1.6}, {"branch": 3, "at": "q = (0, 1/21, 1/13)", "equivalent_wavevectors": 6, "frequency_cm-1": 49, "speed_km_per_s": 8.4, "lifetime_ps": 36, "percent_of_heat": 1.4}, {"branch": 2, "at": "q = (1/21, 0, 0)", "equivalent_wavevectors": 6, "frequency_cm-1": 30, "speed_km_per_s": 5.2, "lifetime_ps": 74, "percent_of_heat": 1.3}, {"branch": 2, "at": "q = (0, 1/21, 1/13)", "equivalent_wavevectors": 6, "frequency_cm-1": 31, "speed_km_per_s": 5.1, "lifetime_ps": 80, "percent_of_heat": 1.1}, {"branch": 3, "at": "q = (1/21, 0, 2/13)", "equivalent_wavevectors": 6, "frequency_cm-1": 52, "speed_km_per_s": 8.1, "lifetime_ps": 39, "percent_of_heat": 1.1}, {"branch": 2, "at": "q = (1/21, 0, 1/13)", "equivalent_wavevectors": 6, "frequency_cm-1": 30, "speed_km_per_s": 5.1, "lifetime_ps": 60, "percent_of_heat": 0.8}, {"branch": 3, "at": "q = (0, 1/21, 2/13)", "equivalent_wavevectors": 6, "frequency_cm-1": 50, "speed_km_per_s": 8.1, "lifetime_ps": 30, "percent_of_heat": 0.8}], "heat_capacity_weighted_anharmonic_linewidth_percent_of_frequency": 1.0, "cubic_forces_at_classical_thermal_displacements_percent_of_harmonic": 13, "four_phonon_percent_of_heat_carrying_phonons_scattering": 4, "tunnelling_percent_of_conductivity": 1}, "ground_state": {"method": "r²SCAN+rVV10", "program": "dft", "energy_above_hull_meV_per_atom": 98, "magnetic_order": "none"}, "notes_on_the_results": {"notes": ["The conductivity would be 4% higher without four-phonon scattering, and 5% lower in the relaxation-time approximation.", "Our own correction for the longest sound waves, which phono3py's mesh samples poorly, gives 4% of the conductivity.", "By the fitted force constants, the lowest optical mode at Γ is 238 cm⁻¹, moving the atoms mostly perpendicular to c, with 100% of its kinetic energy on S; and the lowest mode of the waves that double the cell, at A, is 33 cm⁻¹, moving the atoms mostly perpendicular to c, with 68% of its kinetic energy on S and 32% on Si. Under 40 cm⁻¹ the fit can be off by tens of cm⁻¹, and can hide a weak instability.", "A separate calculation of its harmonic spectrum, by frozen waves, found no imaginary mode at its own wavevectors.", "The remaining notes are on the crystal's structure and ground state.", "The crystal lies 98 meV per atom above another structure of this formula, one from the Materials Project in space group P2_1/c.", "Another structure of this formula, a measured one (COD 1010272) in space group Ibam, whose strongest bonds, judged by their lengths, form chains, lies 91 meV per atom below the crystal."]}, "run_times": {"this_property": ["Drawing of randomly displaced supercells: 1 s on 4 vCPUs (Intel Xeon).", "r²SCAN+rVV10 single point, 30 runs: from 4 s (27 atoms, 20 k-points) to 15 s (30 atoms, 3×3×3 k-mesh) on 16 vCPUs (AMD EPYC), summing to 3.8 min.", "r²SCAN+rVV10 single point, 70 runs: from 7 s (18 atoms, 18 k-points) to 19 s (27 atoms, 12 k-points) on 4 vCPUs (AMD EPYC), summing to 13 min.", "r²SCAN DFPT permittivity and Born charges with their ground state (3 atoms, 320 k-points, further k-points of its own for the field's response): 7 s on 4 vCPUs (Intel Xeon 6975P-C).", "phono3py and FourPhonon, phonon Boltzmann transport with three-phonon scattering and randomly sampled four-phonon processes, after a fit of force constants to given forces (3 atoms, 5,733 three-phonon q-points): 6.2 min on 16 vCPUs (AMD EPYC).", "Together these used 3.5 vCPU-hours."]}}